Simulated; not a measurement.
{"formula": "TlSc3N2", "space_group": "P6_3/mmc", "property": "Bader charges", "method": {"name": "r²SCAN, with Bader's analysis of the density", "program": "our DFT code", "known_error": "In our tests on over 100 crystals, our DFT code's and VASP's mean charges of an element differed by 0.01 e in the median, and by about 0.3 e at most, in perchlorates, where our DFT code's match a calculation with all the electrons."}, "notes": ["Sites are numbered by element in the order of the structure's list, and are given only where an element's atoms differ by 0.05 e or more.", "A Bader charge is not an oxidation state: in a salt it's usually smaller, and in an alloy it also counts how the atoms share the space.", "Our own script averages the atoms' charges, and gives any maximum of the density on a bond between two like atoms of a non-metal or metalloid to those atoms.", "Electrons between the atoms, as in an electride, count as an atom's unless the density has a maximum there.", "The values leave out spin–orbit coupling."], "values": {"mean_charges_e": {"Tl": -1.13, "Sc": 1.69, "N": -1.97}, "charges_of_unlike_sites_e": {"Sc1": 1.78, "Sc2": 1.65}, "mean_basin_volumes_Å3": {"Tl": 31.1, "Sc": 10.2, "N": 14.8}}, "structure": {"cell": {"a": 3.253, "c": 19.929}, "sites": [["Tl", "2b", 0, 0, 0.25], ["Sc", "2a", 0, 0, 0], ["Sc", "4f", "1/3", "2/3", 0.1237], ["N", "4f", "1/3", "2/3", 0.5671]], "relaxed_in": "r²SCAN", "starting_structure": "a calculated one from the Open Quantum Materials Database"}, "ground_state": {"method": "r²SCAN", "program": "our DFT code", "energy_above_hull_meV_per_atom": 1, "magnetic_order": "none"}, "run_times": {"this_property": ["Our DFT code, r²SCAN single point with Bader charges (12 atoms, 675 k-points): 28 s on 4 vCPUs (Intel Xeon)."]}}